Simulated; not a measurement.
{"material": "amorphous Ti₀.₇Sc₀.₃O₁.₈₅ on In₂AsP", "family": "amorphous insulators on silicon, germanium and other cubic channels", "design": {"channel": "In2AsP", "host": "Ti", "guest": "Sc", "share": 0.3, "nitrogen": 0}, "what": "one periodic stack of amorphous Ti₀.₇Sc₀.₃O₁.₈₅ and In₂AsP(001), with two interfaces", "formula": "In48Sc16Ti37As20O110P20", "method": "A stack is periodic, with two abrupt interfaces on In₂AsP(001), and has no native oxide, interlayer, hydrogen or fixed charge. Both of the channel's faces end in In. The insulator has just enough extra anions to take the electrons of the faces' cut bonds. The channel is an unstrained, ordered cell of eight atoms, and not a random alloy. The insulator was melted and quenched between the faces by the learned potential PET-MAD, with every mass set to 25 u, under restraints that keep the channel whole, its back bonds free of anions, the anions apart and the film unpolarised. Then r²SCAN relaxed it for up to about eight steps at one k-point, with the channel's inner planes held, and lined up the two sides by the potentials at their atoms. The insulator's edges are medians over 6 cells of the glass alone, which PET-MAD quenched and r²SCAN relaxed. They are from PBE0 with 1/ε∞ of exact exchange, in one snapshot of PET-MAD's zero-point and 300 K vibrations. The channel's edges are HSE06's at r²SCAN's lattice, with the valence edge raised as spin–orbit coupling raises r²SCAN's. The code is our DFT code, but for the channel's lattice and spin–orbit shift and the glass's ε∞, which are VASP's.", "check_against_measurements": {"summary": "This method failed its check, against internal photoemission from one group on 12 channels and photoemission from seven groups on silicon. Between channels, a change in the insulator's conduction edge over the channel's valence edge was 0.68 eV off (root mean square), where 0.5 was allowed and predicting no change gives 0.70. A change of insulator was 0.69 eV off for electrons, against 0.64, and 0.87 for holes, against 0.92. Without silica, both were about twice as far off as predicting no change. Against internal photoemission, the conduction edges of insulators other than silica lay 0.5 eV too low on silicon, on average, and 0.5 eV too high on germanium. Barriers for holes were 0.7 eV too high on average, and Al₂O₃'s and HfO₂'s on silicon 0.9 to 2.3 eV too high. Nine of the alloy channels weren't compared, SiGe among them. The channel's gap, which the barrier for electrons subtracts, is unchecked, as are the density, the permittivity and the bonds.", "properties": {}}, "caveats": ["The potential feels no long-range field, and it sets where the ions near the interface end up, and so the interface's dipole. Melting eight pairs again in r²SCAN moved their mean barriers by up to 0.7 eV, and the standard errors leave that out.", "A stack has a gap if r²SCAN gives it over 0.3 eV at its one k-point. The others are averaged in, and the mean is unsound if they are the majority.", "By our own rule, a cell is partly crystallised if its cations' strongest Bragg peak is over half a perfect crystal's. Glassy ones have 0.15 to 0.4 of it, and some lie between.", "The hybrid's gaps of these glasses can miss those of real films by about 2 eV either way. Silica's is 9.9 eV against a measured 8.9 (Afanas'ev and Stesmans, 2000)."], "this_stack": {"electron_barrier_ev": 1.672, "hole_barrier_ev": 2.465, "r2scan_gap_at_one_k_point_ev": 1.329}, "mean_of_all_stacks": {"electron_barrier_ev": 1.786, "hole_barrier_ev": 2.351, "percent_with_a_gap": 100.0}, "partly_crystallised": false, "strongest_bragg_peak_of_the_cations": 0.195, "mean_atom_of_the_channel_faces": {"bonds_to_insulator_anions": 2.5, "bonds_to_insulator_cations": 0.25, "bonds_along_the_face": 0.0, "share_with_under_four_bonds": 0.0}, "largest_force_left_ev_angstrom": 0.176, "quench_ps": 13.8, "structure_from_learned_potential": {"lattice_angstrom": [[12.012, 0.0, 0.0], [0.0, 12.012, 0.0], [0.0, 0.0, 32.848]], "sites_fractional": [["In", 0.9774, 0.9857, 0.4712], ["In", 0.2854, 0.2874, 0.462], ["In", 0.995, 0.4644, 0.4625], ["In", 0.2663, 0.7719, 0.4579], ["In", 0.4894, 0.9842, 0.4511], ["In", 0.77, 0.2549, 0.4486], ["In", 0.528, 0.5255, 0.4729], ["In", 0.7444, 0.7567, 0.4568], ["P", 0.1377, 0.3774, 0.4142], ["As", 0.3785, 0.1365, 0.413], ["P", 0.1226, 0.8851, 0.4167], ["As", 0.3851, 0.6234, 0.4171], ["P", 0.6299, 0.388, 0.4173], ["As", 0.8924, 0.1135, 0.4095], ["P", 0.6273, 0.8769, 0.4073], ["As", 0.885, 0.6263, 0.4145], ["In", 0.0131, 0.2529, 0.3666], ["In", 0.2439, 0.0039, 0.3677], ["In", 0.0081, 0.7549, 0.3679], ["In", 0.2525, 0.5079, 0.3677], ["In", 0.5128, 0.2585, 0.3675], ["In", 0.7497, 0.0028, 0.3647], ["In", 0.5023, 0.7469, 0.3662], ["In", 0.7511, 0.5077, 0.3675], ["P", 0.125, 0.125, 0.32], ["As", 0.375, 0.375, 0.32], ["P", 0.125, 0.625, 0.32], ["As", 0.375, 0.875, 0.32], ["P", 0.625, 0.125, 0.32], ["As", 0.875, 0.375, 0.32], ["P", 0.625, 0.625, 0.32], ["As", 0.875, 0.875, 0.32], ["In", 0.004, 0.0, 0.2743], ["In", 0.246, 0.25, 0.2743], ["In", 0.004, 0.5, 0.2743], ["In", 0.246, 0.75, 0.2743], ["In", 0.504, 0.0, 0.2743], ["In", 0.746, 0.25, 0.2743], ["In", 0.504, 0.5, 0.2743], ["In", 0.746, 0.75, 0.2743], ["P", 0.125, 0.375, 0.2285], ["As", 0.375, 0.125, 0.2285], ["P", 0.125, 0.875, 0.2285], ["As", 0.375, 0.625, 0.2285], ["P", 0.625, 0.375, 0.2285], ["As", 0.875, 0.125, 0.2285], ["P", 0.625, 0.875, 0.2285], ["As", 0.875, 0.625, 0.2285], ["In", 0.004, 0.25, 0.1828], ["In", 0.246, 0.0, 0.1828], ["In", 0.004, 0.75, 0.1828], ["In", 0.246, 0.5, 0.1828], ["In", 0.504, 0.25, 0.1828], ["In", 0.746, 0.0, 0.1828], ["In", 0.504, 0.75, 0.1828], ["In", 0.746, 0.5, 0.1828], ["P", 0.125, 0.125, 0.1371], ["As", 0.375, 0.375, 0.1371], ["P", 0.125, 0.625, 0.1371], ["As", 0.375, 0.875, 0.1371], ["P", 0.625, 0.125, 0.1371], ["As", 0.875, 0.375, 0.1371], ["P", 0.625, 0.625, 0.1371], ["As", 0.875, 0.875, 0.1371], ["In", 0.999, 0.0046, 0.0916], ["In", 0.2441, 0.2515, 0.0929], ["In", 0.0037, 0.5006, 0.0887], ["In", 0.2505, 0.7452, 0.0913], ["In", 0.4981, 0.0072, 0.0906], ["In", 0.7452, 0.2463, 0.092], ["In", 0.5037, 0.5076, 0.0891], ["In", 0.7483, 0.7403, 0.0909], ["P", 0.1288, 0.3697, 0.0448], ["As", 0.3683, 0.1366, 0.044], ["P", 0.1304, 0.8813, 0.0499], ["As", 0.3741, 0.63, 0.0405], ["P", 0.6367, 0.3794, 0.0464], ["As", 0.8542, 0.1082, 0.0434], ["P", 0.6081, 0.8603, 0.0505], ["As", 0.8675, 0.6133, 0.0393], ["In", 0.9962, 0.2373, 0.0073], ["In", 0.2337, 0.0078, 0.0004], ["In", 0.0135, 0.7542, 0.0081], ["In", 0.2545, 0.4886, 0.9963], ["In", 0.4921, 0.282, 0.0041], ["In", 0.7507, 0.9337, 0.0028], ["In", 0.4914, 0.7693, 0.9909], ["In", 0.7747, 0.4466, 0.9895], ["O", 0.602, 0.6916, 0.4869], ["Ti", 0.0745, 0.3867, 0.8167], ["O", 0.3552, 0.6795, 0.6407], ["O", 0.5542, 0.7289, 0.8648], ["Ti", 0.4033, 0.7071, 0.7709], ["O", 0.7679, 0.2082, 0.7765], ["Sc", 0.5185, 0.8084, 0.5239], ["O", 0.9464, 0.6104, 0.922], ["O", 0.5714, 0.6066, 0.6965], ["O", 0.968, 0.0856, 0.6188], ["O", 0.1635, 0.7613, 0.6949], ["O", 0.7912, 0.0018, 0.7093], ["Ti", 0.4002, 0.7156, 0.8766], ["Ti", 0.608, 0.5453, 0.5837], ["O", 0.6612, 0.9937, 0.6414], ["O", 0.8618, 0.3897, 0.7312], ["O", 0.9051, 0.9954, 0.7834], ["O", 0.267, 0.5179, 0.5547], ["Ti", 0.3713, 0.9478, 0.9232], ["Ti", 0.8076, 0.3763, 0.6179], ["O", 0.4147, 0.7007, 0.5493], ["Ti", 0.0303, 0.0217, 0.5676], ["Sc", 0.1395, 0.6875, 0.8268], ["Sc", 0.7912, 0.0719, 0.6147], ["Ti", 0.1517, 0.4285, 0.5707], ["Sc", 0.9627, 0.2841, 0.5339], ["Ti", 0.6502, 0.9455, 0.6962], ["Sc", 0.6318, 0.5982, 0.8338], ["O", 0.1443, 0.8534, 0.8326], ["O", 0.1616, 0.0871, 0.5837], ["O", 0.241, 0.8986, 0.758], ["O", 0.3754, 0.0781, 0.5994], ["Ti", 0.4902, 0.6972, 0.6651], ["Ti", 0.5352, 0.9921, 0.7868], ["O", 0.8562, 0.968, 0.5653], ["O", 0.8814, 0.8506, 0.9764], ["Ti", 0.8473, 0.8953, 0.7423], ["Ti", 0.7321, 0.0091, 0.5203], ["O", 0.6515, 0.4139, 0.9427], ["O", 0.0201, 0.5385, 0.581], ["Ti", 0.6818, 0.3765, 0.885], ["O", 0.9035, 0.3221, 0.479], ["O", 0.7799, 0.8162, 0.6219], ["O", 0.3924, 0.4031, 0.4891], ["O", 0.8536, 0.3968, 0.5651], ["O", 0.3881, 0.5752, 0.8979], ["O", 0.4007, 0.7717, 0.7181], ["O", 0.9189, 0.1559, 0.9311], ["Ti", 0.0677, 0.1974, 0.6335], ["O", 0.0942, 0.3971, 0.7557], ["Sc", 0.6811, 0.6571, 0.7359], ["O", 0.9284, 0.4973, 0.8111], ["Sc", 0.8133, 0.3878, 0.7884], ["O", 0.3556, 0.0028, 0.691], ["Sc", 0.1494, 0.8542, 0.895], ["O", 0.0157, 0.2621, 0.6811], ["O", 0.7495, 0.1293, 0.4924], ["O", 0.5476, 0.6147, 0.9616], ["O", 0.1906, 0.4853, 0.9358], ["O", 0.3216, 0.8671, 0.8757], ["O", 0.45, 0.7953, 0.9253], ["O", 0.9566, 0.2798, 0.8096], ["O", 0.9671, 0.8489, 0.7152], ["O", 0.214, 0.971, 0.9331], ["O", 0.9849, 0.1152, 0.5258], ["O", 0.8366, 0.7922, 0.7959], ["Ti", 0.284, 0.8717, 0.7071], ["O", 0.8344, 0.3968, 0.8886], ["O", 0.5551, 0.837, 0.6669], ["Ti", 0.2774, 0.9205, 0.8144], ["Ti", 0.8814, 0.5586, 0.5507], ["O", 0.0504, 0.2968, 0.592], ["Ti", 0.041, 0.0776, 0.9264], ["O", 0.8197, 0.1072, 0.8446], ["O", 0.0437, 0.8719, 0.5979], ["O", 0.6238, 0.2273, 0.8854], ["O", 0.9202, 0.447, 0.6525], ["O", 0.268, 0.3165, 0.5752], ["Ti", 0.6131, 0.8407, 0.9055], ["O", 0.2416, 0.1749, 0.5076], ["O", 0.3802, 0.1073, 0.9113], ["O", 0.577, 0.6897, 0.6145], ["O", 0.1883, 0.3076, 0.8317], ["O", 0.1711, 0.5217, 0.813], ["Ti", 0.8254, 0.8134, 0.5714], ["O", 0.4311, 0.8806, 0.7967], ["O", 0.3025, 0.5939, 0.7524], ["Ti", 0.0875, 0.7716, 0.5437], ["O", 0.2039, 0.1653, 0.6568], ["Sc", 0.2523, 0.457, 0.879], ["O", 0.6683, 0.9714, 0.8124], ["O", 0.9951, 0.9408, 0.8979], ["O", 0.7922, 0.2352, 0.6275], ["O", 0.3981, 0.864, 0.4836], ["O", 0.706, 0.8212, 0.7283], ["O", 0.5622, 0.1632, 0.9651], ["O", 0.6468, 0.8363, 0.9583], ["Ti", 0.0998, 0.6167, 0.9339], ["O", 0.5625, 0.0122, 0.7326], ["O", 0.8791, 0.5488, 0.4987], ["O", 0.6863, 0.3542, 0.8273], ["O", 0.5723, 0.4773, 0.5343], ["O", 0.5084, 0.9032, 0.5816], ["O", 0.0815, 0.3991, 0.5207], ["O", 0.7427, 0.567, 0.7847], ["O", 0.9203, 0.3613, 0.969], ["O", 0.0908, 0.1035, 0.9809], ["Ti", 0.1621, 0.5409, 0.7537], ["Ti", 0.1312, 0.7935, 0.6315], ["Ti", 0.8869, 0.1453, 0.798], ["O", 0.7526, 0.6151, 0.5705], ["O", 0.166, 0.473, 0.6291], ["Ti", 0.2894, 0.0482, 0.6441], ["O", 0.5765, 0.487, 0.8767], ["O", 0.5413, 0.6577, 0.7805], ["O", 0.3392, 0.3302, 0.8882], ["Ti", 0.3432, 0.6257, 0.5866], ["O", 0.5124, 0.1255, 0.8093], ["O", 0.1901, 0.7201, 0.5876], ["Ti", 0.99, 0.3916, 0.7072], ["O", 0.2164, 0.9121, 0.6489], ["O", 0.2695, 0.0572, 0.8308], ["Ti", 0.0386, 0.5395, 0.6369], ["O", 0.0118, 0.6928, 0.6492], ["O", 0.5498, 0.9814, 0.9037], ["O", 0.574, 0.9876, 0.5091], ["O", 0.0657, 0.6647, 0.7669], ["O", 0.9779, 0.6765, 0.8445], ["Sc", 0.8135, 0.9299, 0.8344], ["O", 0.0698, 0.5405, 0.7016], ["O", 0.3312, 0.7024, 0.8233], ["O", 0.7743, 0.603, 0.8641], ["O", 0.1218, 0.6195, 0.9895], ["O", 0.4191, 0.4161, 0.971], ["Ti", 0.0229, 0.7092, 0.708], ["O", 0.7622, 0.8515, 0.8875], ["Sc", 0.4144, 0.3936, 0.5492], ["O", 0.1094, 0.1907, 0.8989], ["Ti", 0.508, 0.5008, 0.934], ["Sc", 0.5194, 0.0709, 0.5642], ["O", 0.068, 0.7764, 0.9424], ["O", 0.8213, 0.9016, 0.487], ["O", 0.8732, 0.6554, 0.7324], ["Sc", 0.9075, 0.8032, 0.9202], ["O", 0.0465, 0.434, 0.8746], ["O", 0.387, 0.9257, 0.9785], ["Ti", 0.6189, 0.8457, 0.6123], ["Ti", 0.5313, 0.133, 0.9151], ["Sc", 0.6612, 0.1799, 0.8248], ["O", 0.6708, 0.4433, 0.6171], ["O", 0.1837, 0.6765, 0.8884], ["Ti", 0.2883, 0.1753, 0.5586], ["Ti", 0.9112, 0.5482, 0.8697], ["O", 0.1558, 0.712, 0.5022], ["O", 0.4523, 0.5118, 0.5959], ["O", 0.4421, 0.2158, 0.547], ["O", 0.6819, 0.0893, 0.5686], ["O", 0.0681, 0.9159, 0.523], ["Ti", 0.8902, 0.6481, 0.7879], ["Sc", 0.262, 0.1941, 0.8695], ["O", 0.6855, 0.8318, 0.5521], ["O", 0.9408, 0.7201, 0.5486], ["Sc", 0.9648, 0.3115, 0.9113]]}, "structure_after_r2scan": {"lattice_angstrom": [[12.012, 0.0, 0.0], [0.0, 12.012, 0.0], [0.0, 0.0, 32.848]], "sites_fractional": [["In", 0.9762, 0.9766, 0.4704], ["In", 0.2834, 0.2801, 0.4618], ["In", 0.9955, 0.4558, 0.4627], ["In", 0.2582, 0.7611, 0.4557], ["In", 0.486, 0.9743, 0.4483], ["In", 0.7686, 0.2482, 0.4468], ["In", 0.5265, 0.5133, 0.472], ["In", 0.7397, 0.7536, 0.4539], ["P", 0.1371, 0.3722, 0.4138], ["As", 0.3782, 0.1324, 0.4125], ["P", 0.1202, 0.882, 0.4159], ["As", 0.3819, 0.6146, 0.4168], ["P", 0.6299, 0.3841, 0.4164], ["As", 0.8926, 0.107, 0.4088], ["P", 0.6242, 0.8707, 0.4039], ["As", 0.8849, 0.6219, 0.4153], ["In", 0.0102, 0.2496, 0.3667], ["In", 0.2431, 0.0023, 0.3678], ["In", 0.0051, 0.7517, 0.3679], ["In", 0.2496, 0.5044, 0.3673], ["In", 0.511, 0.2561, 0.3674], ["In", 0.748, 0.0012, 0.3642], ["In", 0.4966, 0.7403, 0.3657], ["In", 0.7509, 0.5068, 0.3676], ["P", 0.125, 0.125, 0.32], ["As", 0.375, 0.375, 0.32], ["P", 0.125, 0.625, 0.32], ["As", 0.375, 0.875, 0.32], ["P", 0.625, 0.125, 0.32], ["As", 0.875, 0.375, 0.32], ["P", 0.625, 0.625, 0.32], ["As", 0.875, 0.875, 0.32], ["In", 0.004, 0.0, 0.2743], ["In", 0.246, 0.25, 0.2743], ["In", 0.004, 0.5, 0.2743], ["In", 0.246, 0.75, 0.2743], ["In", 0.504, 0.0, 0.2743], ["In", 0.746, 0.25, 0.2743], ["In", 0.504, 0.5, 0.2743], ["In", 0.746, 0.75, 0.2743], ["P", 0.125, 0.375, 0.2285], ["As", 0.375, 0.125, 0.2285], ["P", 0.125, 0.875, 0.2285], ["As", 0.375, 0.625, 0.2285], ["P", 0.625, 0.375, 0.2285], ["As", 0.875, 0.125, 0.2285], ["P", 0.625, 0.875, 0.2285], ["As", 0.875, 0.625, 0.2285], ["In", 0.004, 0.25, 0.1828], ["In", 0.246, 0.0, 0.1828], ["In", 0.004, 0.75, 0.1828], ["In", 0.246, 0.5, 0.1828], ["In", 0.504, 0.25, 0.1828], ["In", 0.746, 0.0, 0.1828], ["In", 0.504, 0.75, 0.1828], ["In", 0.746, 0.5, 0.1828], ["P", 0.125, 0.125, 0.1371], ["As", 0.375, 0.375, 0.1371], ["P", 0.125, 0.625, 0.1371], ["As", 0.375, 0.875, 0.1371], ["P", 0.625, 0.125, 0.1371], ["As", 0.875, 0.375, 0.1371], ["P", 0.625, 0.625, 0.1371], ["As", 0.875, 0.875, 0.1371], ["In", 0.9983, 0.0053, 0.0921], ["In", 0.2422, 0.2544, 0.0921], ["In", 0.0019, 0.503, 0.0885], ["In", 0.2493, 0.745, 0.0916], ["In", 0.4979, 0.008, 0.0907], ["In", 0.7405, 0.2527, 0.0925], ["In", 0.5012, 0.5084, 0.0891], ["In", 0.7442, 0.7442, 0.0902], ["P", 0.1242, 0.3717, 0.0438], ["As", 0.3735, 0.1418, 0.044], ["P", 0.1276, 0.8793, 0.0505], ["As", 0.3698, 0.6289, 0.0397], ["P", 0.6329, 0.3841, 0.0448], ["As", 0.8535, 0.116, 0.0462], ["P", 0.6035, 0.8628, 0.0465], ["As", 0.8659, 0.6215, 0.0388], ["In", 0.9897, 0.2383, 0.006], ["In", 0.2348, 0.0105, 0.0056], ["In", 0.0073, 0.7624, 0.0052], ["In", 0.2445, 0.493, 0.9948], ["In", 0.492, 0.2857, 0.0008], ["In", 0.7506, 0.9535, 0.006], ["In", 0.4785, 0.7727, 0.9906], ["In", 0.7719, 0.4616, 0.9909], ["O", 0.5972, 0.6804, 0.4828], ["Ti", 0.0624, 0.3645, 0.8095], ["O", 0.3496, 0.6623, 0.6388], ["O", 0.5572, 0.7248, 0.8627], ["Ti", 0.3859, 0.7098, 0.7707], ["O", 0.7317, 0.2268, 0.7702], ["Sc", 0.5127, 0.7968, 0.5181], ["O", 0.9458, 0.5395, 0.9188], ["O", 0.5663, 0.6084, 0.6949], ["O", 0.9681, 0.0597, 0.6151], ["O", 0.1537, 0.7566, 0.6913], ["O", 0.7821, 0.9985, 0.6898], ["Ti", 0.4074, 0.723, 0.8759], ["Ti", 0.6068, 0.5237, 0.5836], ["O", 0.619, 0.0312, 0.639], ["O", 0.8411, 0.4042, 0.726], ["O", 0.8748, 0.0043, 0.7691], ["O", 0.2681, 0.4978, 0.553], ["Ti", 0.3513, 0.9481, 0.9231], ["Ti", 0.8065, 0.3572, 0.615], ["O", 0.4134, 0.6853, 0.5469], ["Ti", 0.0419, 0.0041, 0.5653], ["Sc", 0.1223, 0.6792, 0.8248], ["Sc", 0.7893, 0.0407, 0.616], ["Ti", 0.1528, 0.4071, 0.5694], ["Sc", 0.9607, 0.267, 0.5318], ["Ti", 0.629, 0.9527, 0.6875], ["Sc", 0.617, 0.584, 0.8313], ["O", 0.1262, 0.8433, 0.8353], ["O", 0.1804, 0.0518, 0.5785], ["O", 0.2373, 0.8444, 0.7623], ["O", 0.3751, 0.0843, 0.614], ["Ti", 0.4784, 0.6952, 0.6649], ["Ti", 0.5232, 0.9848, 0.7834], ["O", 0.8611, 0.9481, 0.5606], ["O", 0.8977, 0.8934, 0.9836], ["Ti", 0.8367, 0.8999, 0.7277], ["Ti", 0.7268, 0.0005, 0.5159], ["O", 0.657, 0.4356, 0.9405], ["O", 0.0213, 0.5217, 0.5778], ["Ti", 0.6832, 0.3988, 0.8848], ["O", 0.903, 0.3127, 0.4777], ["O", 0.7593, 0.8478, 0.6212], ["O", 0.3979, 0.3877, 0.4894], ["O", 0.852, 0.3819, 0.5631], ["O", 0.3767, 0.5942, 0.9022], ["O", 0.3985, 0.7699, 0.7147], ["O", 0.9393, 0.178, 0.9381], ["Ti", 0.0257, 0.1909, 0.6358], ["O", 0.0821, 0.3939, 0.7507], ["Sc", 0.6659, 0.6678, 0.7358], ["O", 0.917, 0.488, 0.8054], ["Sc", 0.792, 0.3946, 0.7828], ["O", 0.3027, 0.0032, 0.6998], ["Sc", 0.1231, 0.846, 0.8966], ["O", 0.9857, 0.252, 0.6861], ["O", 0.743, 0.1256, 0.4907], ["O", 0.5465, 0.6342, 0.9593], ["O", 0.1708, 0.4721, 0.9349], ["O", 0.3055, 0.8555, 0.8779], ["O", 0.4681, 0.825, 0.921], ["O", 0.9317, 0.2747, 0.7988], ["O", 0.9572, 0.8443, 0.7043], ["O", 0.1982, 0.9626, 0.9339], ["O", 0.9931, 0.0996, 0.5235], ["O", 0.842, 0.7924, 0.7848], ["Ti", 0.2702, 0.8566, 0.7082], ["O", 0.8355, 0.3681, 0.8828], ["O", 0.5439, 0.8375, 0.6598], ["Ti", 0.2677, 0.9009, 0.8172], ["Ti", 0.8785, 0.5457, 0.5514], ["O", 0.0439, 0.2788, 0.591], ["Ti", 0.0565, 0.0892, 0.9292], ["O", 0.7816, 0.1041, 0.8325], ["O", 0.0541, 0.8575, 0.5965], ["O", 0.6114, 0.2491, 0.8837], ["O", 0.9176, 0.4359, 0.6477], ["O", 0.2673, 0.2972, 0.5739], ["Ti", 0.6271, 0.8539, 0.9011], ["O", 0.2559, 0.1631, 0.5074], ["O", 0.3872, 0.0921, 0.9062], ["O", 0.5674, 0.6748, 0.6125], ["O", 0.1613, 0.2629, 0.8159], ["O", 0.1625, 0.5111, 0.8093], ["Ti", 0.822, 0.8072, 0.5712], ["O", 0.4202, 0.8755, 0.797], ["O", 0.2906, 0.5967, 0.7505], ["Ti", 0.084, 0.753, 0.5418], ["O", 0.1611, 0.1472, 0.6529], ["Sc", 0.2355, 0.4728, 0.877], ["O", 0.6472, 0.9226, 0.8013], ["O", 0.9931, 0.9611, 0.9013], ["O", 0.8179, 0.2134, 0.6237], ["O", 0.3919, 0.853, 0.4797], ["O", 0.6986, 0.8261, 0.7196], ["O", 0.5619, 0.1642, 0.9622], ["O", 0.6989, 0.8583, 0.9486], ["Ti", 0.0788, 0.6041, 0.9322], ["O", 0.5489, 0.0086, 0.7283], ["O", 0.8795, 0.5372, 0.4995], ["O", 0.663, 0.3827, 0.8235], ["O", 0.5749, 0.464, 0.5337], ["O", 0.505, 0.9004, 0.5767], ["O", 0.0853, 0.3773, 0.5191], ["O", 0.7354, 0.5792, 0.7829], ["O", 0.9117, 0.3717, 0.9733], ["O", 0.1069, 0.1147, 0.9832], ["Ti", 0.152, 0.5368, 0.7514], ["Ti", 0.1425, 0.7776, 0.6287], ["Ti", 0.8502, 0.1501, 0.787], ["O", 0.7502, 0.5951, 0.5749], ["O", 0.1656, 0.4557, 0.6271], ["Ti", 0.2651, 0.0394, 0.6463], ["O", 0.5515, 0.49, 0.8774], ["O", 0.5258, 0.6574, 0.7787], ["O", 0.3164, 0.3405, 0.8727], ["Ti", 0.3423, 0.6084, 0.5838], ["O", 0.5115, 0.1154, 0.8101], ["O", 0.1894, 0.6979, 0.5842], ["Ti", 0.9725, 0.3907, 0.7051], ["O", 0.2444, 0.8853, 0.6425], ["O", 0.2628, 0.0406, 0.8275], ["Ti", 0.0398, 0.526, 0.6337], ["O", 0.0094, 0.6809, 0.6441], ["O", 0.6001, 0.0021, 0.8951], ["O", 0.5857, 0.9561, 0.5006], ["O", 0.0546, 0.6581, 0.7635], ["O", 0.9575, 0.6621, 0.8402], ["Sc", 0.7954, 0.9236, 0.8217], ["O", 0.0627, 0.5355, 0.6975], ["O", 0.3238, 0.6977, 0.8252], ["O", 0.7541, 0.5554, 0.8664], ["O", 0.1216, 0.6329, 0.9849], ["O", 0.4191, 0.4215, 0.9671], ["Ti", 0.0072, 0.6987, 0.7016], ["O", 0.7687, 0.8464, 0.8753], ["Sc", 0.417, 0.3745, 0.5496], ["O", 0.1259, 0.1889, 0.8981], ["Ti", 0.5049, 0.5147, 0.9334], ["Sc", 0.5295, 0.0686, 0.5865], ["O", 0.0124, 0.7588, 0.934], ["O", 0.8196, 0.8951, 0.4833], ["O", 0.8677, 0.6483, 0.7253], ["Sc", 0.8763, 0.8577, 0.925], ["O", 0.0485, 0.4161, 0.8654], ["O", 0.3735, 0.9201, 0.9781], ["Ti", 0.6063, 0.8218, 0.6052], ["Ti", 0.5393, 0.1343, 0.9112], ["Sc", 0.6383, 0.2092, 0.8229], ["O", 0.6644, 0.4117, 0.6149], ["O", 0.1556, 0.6578, 0.8864], ["Ti", 0.2969, 0.1559, 0.5588], ["Ti", 0.9039, 0.5272, 0.8634], ["O", 0.1468, 0.6933, 0.4991], ["O", 0.4506, 0.4938, 0.5947], ["O", 0.4509, 0.1959, 0.5537], ["O", 0.6891, 0.0656, 0.5675], ["O", 0.0678, 0.896, 0.521], ["Ti", 0.8859, 0.6463, 0.7819], ["Sc", 0.2551, 0.1941, 0.8596], ["O", 0.6832, 0.8026, 0.5507], ["O", 0.934, 0.7087, 0.5503], ["Sc", 0.9706, 0.3355, 0.9161]]}, "definitions": "The barrier for holes is the channel's valence edge less the insulator's, and that for electrons is the insulator's conduction edge less the channel's. By our own rule, the glass's valence edge passes over one filled level for every 20 anions, which in oxides usually puts it 0.2 to 0.7 eV under the highest, and with nitrogen can put it further. Its conduction edge passes over up to as many empty levels that are spread over fewer than ten atoms.", "run_times": ["r²SCAN and HSE06 on the channel's crystal in our DFT code (8 atoms): 118 s on 16 vCPUs (AMD EPYC).", "melt, quench and vibrations of the glass with PET-MAD, 6 runs (114 atoms): 959 to 2,454 s each on 4 vCPUs (AMD EPYC, Intel Xeon).", "r²SCAN relaxation of the glass in our DFT code, 6 runs (114 atoms): 148 to 847 s each on 16 vCPUs (AMD EPYC).", "levels of the glass in our DFT code, once with HSE06 and twice with dielectric-dependent PBE0, 6 runs (114 atoms): 301 to 576 s each on 16 vCPUs (AMD EPYC, Intel Xeon).", "melt and quench of the insulator on the channel with PET-MAD, 10 runs (251 atoms): 640 to 1,370 s each on 16 vCPUs (AMD EPYC, Intel Xeon).", "r²SCAN relaxation of the stack in our DFT code, 10 runs (251 atoms): 369 to 753 s each on 16 vCPUs (AMD EPYC, Intel Xeon)."]}